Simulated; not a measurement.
{"formula": "Zr2NbTe6", "space_group": "C2/m", "property": "one free layer's structure and bands, and the energy to peel it off the crystal", "method": {"name": "r²SCAN+rVV10", "program": "dft", "known_error": "Layers with moments or a Hubbard U are all but untested against measurement, and in our tests of r²SCAN+rVV10 on others its exfoliation energies lay within the wide scatter of measurements for three crystals and 35% under the one measurement for a fourth, and of gapless layers only graphene has been compared, whose work function it put 0.3 eV too low."}, "notes": ["The layer's values leave out spin–orbit coupling.", "The free layer keeps the order of spins that it has within the crystal, and no other was tried.", "r²SCAN can give a metal moments that the real one lacks, so the layer's may be false, and so may the bands that it has with them.", "The shortest contact between the crystal's layers is Te–Te.", "The layer was relaxed with about 14 Å of vacuum between its images, keeping its symmetry, and wasn't tested for distortions or unstable vibrations. Its cell is converged to about 0.3% by its stress, with any steps made between relaxations in fixed cells.", "The space group and the ground state are the bulk crystal's, as are the sizes of the errors in the later notes, though their warnings about the method hold for the layer too."], "caution": "Some of these results are doubtful; see the notes after them.", "values": {"exfoliation_energy_meV_per_Å2": 20.1, "exfoliation_energy_meV_per_atom": 87, "exfoliation_energy_from_a_better_stacking_meV_per_Å2": 23.5, "layer_band_gap_eV": 0.0, "layer_states_at_fermi_level_per_eV_per_atom": 0.4, "layer_work_function_eV": 4.92, "layer_magnetic_order": "antiferromagnetic", "layer_thickness_between_outermost_nuclei_Å": 3.63, "layer_strain_when_freed_percent": 0.2, "layer_spacing_in_the_crystal_Å": 7.02, "shortest_contact_between_layers_Å": 4.05}, "structure": {"free_layer": {"layer_group_in_its_standard_setting": "c2/m11", "cell": {"a": 3.876, "b": 20.144, "gamma": 90.0}, "columns": ["element", "x", "y", "height_Å", "moment_within_its_sphere_μB"], "atoms": [["Zr", 0.0, 0.8353, -0.002, -0.04], ["Zr", 0.5, 0.3353, -0.002, 0.04], ["Zr", 0.0, 0.1647, 0.002, -0.04], ["Zr", 0.5, 0.6647, 0.002, 0.04], ["Nb", 0.0, 0.5, 0.0, 0.44], ["Nb", 0.5, 0.0, 0.0, -0.44], ["Te", 0.0, 0.7219, -1.813, -0.01], ["Te", 0.5, 0.2219, -1.813, 0.01], ["Te", 0.0, 0.3918, -1.808, -0.01], ["Te", 0.5, 0.8918, -1.808, 0.01], ["Te", 0.0, 0.0525, -1.776, 0.01], ["Te", 0.5, 0.5525, -1.776, -0.01], ["Te", 0.0, 0.9476, 1.776, 0.01], ["Te", 0.5, 0.4475, 1.776, -0.01], ["Te", 0.0, 0.6082, 1.808, -0.01], ["Te", 0.5, 0.1082, 1.808, 0.01], ["Te", 0.0, 0.2781, 1.813, -0.01], ["Te", 0.5, 0.7781, 1.813, 0.01]], "relaxed_in": "r²SCAN+rVV10"}, "bulk_crystal": {"cell": {"a": 17.919, "b": 3.869, "c": 8.335, "beta": 109.04}, "sites": [["Zr", "4i", 0.3353, 0, 0.6709], ["Nb", "2a", 0, 0, 0], ["Te", "4i", 0.1657, 0, 0.0736], ["Te", "4i", 0.1642, 0, 0.5871], ["Te", "4i", 0.4958, 0, 0.2452]], "relaxed_in": "r²SCAN+rVV10", "starting_structure": "a calculated one from the Alexandria database"}}, "ground_state": {"method": "r²SCAN+rVV10", "program": "dft", "energy_above_hull_meV_per_atom": 48, "magnetic_order": "antiferromagnetic", "kind_of_order_is_decided_in_this_method": false}, "notes_on_the_results": {"notes": ["By an estimate from runs of rigid layers, the crystal would gain 3.4 meV/Å² by sliding its layers to another stacking.", "The cell given is the layer's magnetic one, with 2 times the area of its chemical cell.", "The remaining notes are on the crystal's structure and ground state.", "The magnetic order is undecided, since the lowest states are too close to rank with confidence. Only some starts reach its moments, and DFT often gives such a metal moments that the real one lacks, so this one's may not be real."]}, "run_times": {"this_property": ["r²SCAN+rVV10 single point, 11 runs (18 atoms, spin-polarised): from 28 s (42 k-points, cell with vacuum) to 2.1 min (420 k-points) on 16 vCPUs (AMD EPYC), summing to 14 min.", "r²SCAN+rVV10 relaxation in a fixed cell, 4 runs (18 atoms, 42 k-points, spin-polarised, cell with vacuum, 4 steps): 41 to 48 s each on 16 vCPUs (AMD EPYC), summing to 3.0 min.", "r²SCAN+rVV10 single point with band energies (18 atoms, 42 k-points, bands at 73 k-points, spin-polarised, cell with vacuum): 77 s on 16 vCPUs (AMD EPYC).", "Together these used 4.8 vCPU-hours."]}}